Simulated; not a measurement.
{"formula": "Na2SrSnS4", "space_group": "R3c", "property": "elastic stiffness", "method": {"name": "r²SCAN, from the stresses under strains of about 1% with the atoms relaxed, at 0 K", "program": "dft", "known_error": "In our tests of r²SCAN on semiconductors and insulators without moments, the bulk modulus was typically 6% from the measured one (167 crystals), and the shear modulus 4%, mostly too high (57)."}, "notes": ["The constants are the independent ones, in Voigt's notation, with x along a and y in the plane of a and b.", "The first three moduli are a polycrystal's, as Hill's means of Reuss's and Voigt's bounds, and they give the sound speeds and the Debye temperature. The hydrostatic bulk modulus is a single crystal's, in the limit of zero pressure. The minimum conductivity is Cahill's estimate of what vibrations alone would carry in the same solid fully disordered, at high temperature, and isn't the crystal's.", "An elastically stable crystal can still have unstable vibrations.", "The values leave out spin–orbit coupling.", "The remaining notes are on the crystal's structure and ground state.", "The gap in r²SCAN is typically 20 to 30% too narrow, by our tests."], "structure": {"cell": {"a": 23.924, "c": 7.146}, "sites": [["Na", "18b", 0.0041, 0.4636, 0], ["Na", "18b", 0.0682, 0.359, 0.8117], ["Sr", "18b", 0.1444, 0.011, 0.2661], ["Sn", "18b", 0.003, 0.191, 0.7658], ["S", "18b", 0.0039, 0.2589, 0.5167], ["S", "18b", 0.0088, 0.0999, 0.6562], ["S", "18b", 0.0786, 0.2557, 0.0003], ["S", "18b", 0.1882, 0.4269, 0.6158]], "relaxed_in": "r²SCAN", "starting_structure": "a measured one from the Crystallography Open Database"}, "values": {"bulk_modulus_GPa": 30.4, "shear_modulus_GPa": 16.9, "young_modulus_GPa": 42.8, "poisson_ratio": 0.27, "elastically_stable": true, "elastic_constants_GPa": {"C11": 51.1, "C12": 18.1, "C13": 17.2, "C33": 68.6, "C44": 15.1, "C14": -2.1}, "density_g_per_cm3": 3.21, "hydrostatic_bulk_modulus_GPa": 30.2, "bulk_modulus_bounds_GPa": [30.2, 30.6], "shear_modulus_bounds_GPa": [16.6, 17.2], "universal_anisotropy_index": 0.21, "bulk_over_shear_modulus": 1.8, "young_moduli_along_x_y_z_GPa": [42.2, 42.2, 60.0], "linear_compressibilities_along_x_y_z_per_TPa": [12.4, 12.4, 8.37], "longitudinal_sound_speed_km_per_s": 4.06, "transverse_sound_speed_km_per_s": 2.29, "mean_sound_speed_km_per_s": 2.55, "debye_temperature_K": 261, "minimum_lattice_thermal_conductivity_W_per_m_K": 0.57}, "measured": ["Measured: density 3.248 g/cm³ (trigonal, calculated from X-ray cell)."], "ground_state": {"method": "r²SCAN", "program": "dft", "energy_above_hull_meV_per_atom": 19, "magnetic_order": "none"}, "run_times": {"this_property": ["r²SCAN relaxation in a fixed cell for the elastic constants, 5 runs (48 atoms, 16 k-points): from 29 s (3 steps) to 2.7 min (5 steps) on 16 vCPUs (Intel Xeon), summing to 8.8 min."]}}